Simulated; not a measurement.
{"formula": "MnCrNbO6", "space_group": "P4_2nm", "property": "magnetic ordering temperature, exchange couplings and magnons", "method": {"name": "r²SCAN+U (U = 1.7 eV on Mn and 1 eV on Cr) fit to collinear orders' energies, with a classical Monte Carlo", "program": "The DFT code and UppASD 6.0.2", "known_error": "On oxides and fluorides with a U it was mostly too low, and came within a quarter of the measured ordering temperature for 7 of 9 in our first test but only 1 of 11 in a second, where it gave 0.1 to 2 times the measured one, and it was far too high for a ferromagnetic iodide."}, "notes": ["The couplings are from the energies of collinear orders, with the relaxed crystal held. 25 runs were made, in cells of up to 36 atoms. The k-meshes have 24 to 75 points.", "The magnons are from linear spin-wave theory without anisotropy.", "The Curie–Weiss temperature is much rougher than an ordering temperature, and can have the wrong sign where couplings compete.", "A coupling's neighbours are the number of such pairs that an atom of its first site has, on average.", "With the same couplings, quantum spins S would have mean-field and Curie–Weiss temperatures (S + 1)/S times as large as these classical ones.", "With a U the couplings and magnons may still be too strong. Classical spins order too low, which can hide that in the temperature.", "The remaining notes are on the crystal's structure and ground state.", "In our tests on oxides, the gap in r²SCAN with a U missed measured ones by 0.5 eV on average, and was about as often too wide as too narrow.", "r²SCAN+U can choose the wrong magnetic order, or give one to a crystal that really has none."], "values": {"neel_temperature_K": 38, "mean_field_temperature_K": 73, "curie_weiss_temperature_K": 34, "model_keeps_the_order": true, "magnon_bandwidth_meV": 28, "fastest_magnon_speed_km_per_s": 2.2, "slowest_magnon_speed_km_per_s": 0.94, "mean_spins_with_what_they_induce_μB": {"Mn": 3.0, "Cr": 3.0}, "chief_couplings": [{"pair": "Mn–Cr", "distance_Å": 2.95, "neighbours": 1, "spins": "parallel", "J_meV": 5.66}, {"pair": "Mn–Cr", "distance_Å": 3.56, "neighbours": 2, "spins": "parallel", "J_meV": 6.4}, {"pair": "Mn–Cr", "distance_Å": 3.56, "neighbours": 2, "spins": "opposed", "J_meV": -1.22}, {"pair": "Mn–Cr", "distance_Å": 5.45, "neighbours": 4, "spins": "opposed", "J_meV": -0.44}, {"pair": "Mn–Cr", "distance_Å": 7.11, "neighbours": 2, "spins": "parallel", "J_meV": 0.2}, {"pair": "Mn–Mn", "distance_Å": 4.57, "neighbours": 4, "spins": "opposed", "J_meV": -0.61}, {"pair": "Mn–Mn", "distance_Å": 5.49, "neighbours": 4, "spins": "opposed", "J_meV": 0.24}, {"pair": "Mn–Mn", "distance_Å": 5.49, "neighbours": 4, "spins": "parallel", "J_meV": -0.17}, {"pair": "Mn–Mn", "distance_Å": 6.47, "neighbours": 2, "spins": "parallel", "J_meV": -1.51}, {"pair": "Cr–Cr", "distance_Å": 4.57, "neighbours": 4, "spins": "opposed", "J_meV": 0.46}, {"pair": "Cr–Cr", "distance_Å": 5.49, "neighbours": 4, "spins": "opposed", "J_meV": -0.43}, {"pair": "Cr–Cr", "distance_Å": 5.49, "neighbours": 4, "spins": "parallel", "J_meV": -0.23}, {"pair": "Cr–Cr", "distance_Å": 6.47, "neighbours": 2, "spins": "parallel", "J_meV": -2.78}]}, "structure": {"cell": {"a": 4.575, "c": 8.883}, "sites": [["Mn", "2a", 0, 0, 0], ["Cr", "2a", 0, 0, 0.3325], ["Nb", "2a", 0, 0, 0.6636], ["O", "4c", 0.1903, 0.1903, 0.1621], ["O", "4c", 0.1929, 0.1929, 0.8381], ["O", "4c", 0.2043, 0.2043, 0.5026]], "relaxed_in": "r²SCAN+U (U = 1.7 eV on Mn and 1 eV on Cr)", "starting_structure": "a calculated one from the Alexandria database"}, "ground_state": {"method": "r²SCAN+U", "program": "dft", "energy_above_hull_meV_per_atom": 10, "magnetic_order": "antiferromagnetic"}, "notes_on_the_results": {"notes": ["They are fitted to E = −Σ J e·e over pairs of unit vectors, so a positive J favours parallel spins. There are 15 couplings, out to 7.5 Å, which take in those of longer bonds. Of the couplings, 2 are too small to tell from none, and taken as none. The fit has no separate term for 5 bonds within that reach, the shortest at 6.47 Å, so their couplings are either missing or taken in by others. The fit misses the energies by 0.08 meV per spin, where those energies span 23 meV per spin.", "All of one atom's couplings add up to: Mn +20.8, Cr +16.5 meV. In such a sum each counts as positive where it favours this order. In the model, parallel spins lie 4.9 meV per spin above this order, with the structure held.", "In the model this order is stable against every small turn, so no spiral, canting or other order lies lower."]}, "run_times": {"this_property": ["r²SCAN+U single point, 16 runs (spin-polarised): from 24 s (18 atoms, 75 k-points) to 68 s (36 atoms, 32 k-points) on 4 vCPUs (AMD EPYC), summing to 13 min.", "r²SCAN+U single point, 9 runs (36 atoms, spin-polarised): from 23 s to 32 s (both of those: 24 k-points) on 16 vCPUs (AMD EPYC), summing to 3.9 min.", "UppASD, classical Heisenberg Monte Carlo temperature scan with the model's ground state and spin waves (8 spins and 100 couplings per cell, supercells of some thousands of spins): 23 s on 16 vCPUs (AMD EPYC).", "Together these used 2.0 vCPU-hours."]}}